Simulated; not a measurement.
{"material": "amorphous As₁₉Ge₁₆Se₆₅", "family": "selector and phase-change alloys", "design": {"base": "Se", "second": "Ge", "second_percent": 16, "third": "As", "third_percent": 19, "fourth": null, "fourth_percent": 0}, "nominal_atomic_percent": {"As": 19.0, "Ge": 16.0, "Se": 65.0}, "method": "One cell of this glass, which learned potentials quenched from the melt and DFT then relaxed. One cell's values scatter about the glass's. The melts were cooled under a load, which was chosen to bring six trial glasses near their measured densities. So fast a quench leaves more disorder than a real glass has, and the composition may really crystallise or unmix. VASP then calculated the cells in r²SCAN+rVV10 at one k-point, without spin. A cell counts as relaxed if no force is over 0.15 eV/Å. A learned potential proposes how the ions follow a strain or a field, and directions in which it slides are pinned. That can leave one cell's modulus a fifth too high. The moduli are Voigt's averages, an upper bound. Neighbours are counted within 0.4 Å of the sum of their covalent radii but not across four-membered rings, and their means are over the atoms. The mean bond length averages each kind of bond's median. The formation energy is from the elements' crystals and molecules, whose runs had their own cutoff and k-meshes, with no correction. The electrons' responses are plain r²SCAN's. The spectrum is of independent electrons on a finer mesh, with the empty bands raised by HSE06's shift. Tauc's line is fitted where α is 100,000 to 400,000 per cm. The index is at 1550 nm, from that spectrum alone. The index leaves out the defects' absorption, below the Tauc gap or under 0.25 eV in r²SCAN. A nearly gapless cell's index can be a fifth from the others'.", "check_against_measurements": {"summary": "Against measurements on chalcogenide films and glasses, this method's mean error, and its root-mean-square error in a change, were: density 3% low and 4% (32 cases, and 1 with no value); Young's modulus 14% low and 20% (32 cases); index 7% high and 11% (18 cases); dielectric constant κ 4% high and 24% (8 cases, and 2 with no value); Tauc gap 22% low and 29% (27 cases). Over amorphous materials of all sorts, they were 1% high and 2% for 50 bond lengths, and 1% high and 13% for 53 coordination numbers. Between like materials the Tauc gap did no better than predicting no change. There were too few cases to judge dielectric constant κ. No formation energy or thermal conductivity was compared.", "properties": {"density": {"bar": "met", "least_change_taken_as_resolved": "10%"}, "Young's modulus": {"bar": "missed, with an error in a change of 20%, against a bar of 13% and 44% for predicting no change", "least_change_taken_as_resolved": "22%"}, "refractive index": {"bar": "missed, with an error in a change of 11%, against a bar of 3.5% and 22% for predicting no change", "least_change_taken_as_resolved": "13%"}, "mean bond length": {"bar": "missed, with an error in a change of 2.7% among films, against a bar of 2% and 22% for predicting no change", "least_change_taken_as_resolved": "4%"}, "mean coordination number": {"bar": "missed, with an error in a change of 13% (15% among films), against a bar of 10% and 69% for predicting no change", "least_change_taken_as_resolved": "17%"}}, "failed": {"Tauc gap, between like materials": "an error in a change of 29%, against a bar of 9% and 24% for predicting no change"}}, "atoms_in_the_cell": {"As": 20, "Ge": 16, "Se": 67}, "density_g_per_cm3": 4.163, "youngs_modulus_gpa": 13.323, "mean_coordination": 2.505, "mean_bond_length_angstrom": 2.4, "formation_energy_ev_per_atom": -0.13, "static_dielectric_constant": 8.281, "refractive_index": 2.506, "tauc_gap_ev": 1.916, "bulk_modulus_gpa": 9.969, "shear_modulus_gpa": 5.215, "electronic_dielectric_constant": 6.127, "hse06_gap_between_levels_at_gamma_ev": 1.988, "failures": [], "structure_from_the_learned_potential": {"cubic_cell_side_angstrom": 14.559, "positions_angstrom": {"As": [[10.163, 3.772, 5.926], [9.769, 8.441, 14.317], [1.69, 0.977, 13.809], [4.824, 9.551, 11.339], [13.41, 11.268, 8.84], [0.653, 10.581, 5.653], [7.508, 12.799, 3.11], [4.288, 6.597, 9.556], [10.614, 8.739, 8.724], [0.662, 0.002, 7.305], [1.748, 3.642, 2.337], [7.464, 1.369, 5.497], [8.332, 3.999, 10.174], [14.096, 3.452, 6.555], [9.09, 0.307, 10.368], [5.42, 6.308, 3.362], [5.356, 13.752, 7.659], [9.798, 1.361, 13.313], [3.449, 9.048, 3.966], [12.236, 3.973, 12.921]], "Ge": [[6.52, 0.548, 1.305], [14.222, 6.699, 12.804], [1.974, 1.707, 9.938], [13.109, 2.929, 3.282], [0.824, 12.588, 13.286], [4.838, 3.785, 0.867], [9.699, 8.627, 3.008], [6.409, 5.175, 12.381], [10.164, 11.902, 10.465], [0.175, 9.658, 12.867], [13.961, 4.395, 10.007], [10.04, 1.003, 2.093], [9.816, 6.877, 6.011], [1.323, 1.071, 4.46], [5.315, 2.714, 8.368], [2.089, 8.359, 7.464]], "Se": [[4.286, 6.126, 11.942], [3.068, 1.835, 11.991], [8.693, 8.528, 7.262], [2.012, 13.628, 5.495], [8.306, 6.138, 11.37], [0.104, 5.346, 7.949], [6.514, 9.331, 2.21], [13.514, 0.821, 4.284], [1.342, 7.911, 13.947], [13.523, 4.833, 4.651], [2.144, 14.048, 9.118], [14.163, 2.039, 9.774], [5.082, 6.431, 5.808], [1.45, 11.126, 11.514], [4.965, 3.886, 3.223], [11.485, 10.648, 7.524], [4.696, 10.695, 2.615], [8.107, 2.25, 1.518], [14.424, 8.497, 6.692], [12.47, 11.871, 11.014], [3.147, 3.545, 8.921], [6.506, 5.304, 0.196], [13.923, 11.171, 14.495], [1.818, 2.92, 5.877], [10.289, 10.224, 1.361], [4.513, 11.755, 10.454], [14.228, 3.119, 1.227], [2.738, 10.579, 6.909], [11.376, 7.948, 4.537], [5.192, 2.113, 6.087], [10.788, 5.436, 7.612], [2.724, 13.403, 14.377], [12.513, 5.958, 14.248], [10.808, 3.089, 2.926], [3.382, 7.152, 2.461], [9.629, 13.906, 3.738], [5.825, 8.458, 9.459], [11.789, 4.986, 10.723], [8.49, 5.279, 4.888], [9.247, 9.715, 10.455], [13.194, 13.313, 7.583], [7.806, 9.297, 4.271], [7.374, 13.674, 6.352], [9.293, 6.825, 1.495], [6.297, 11.908, 8.888], [0.865, 4.924, 11.783], [9.874, 13.373, 8.646], [6.674, 4.676, 8.544], [14.37, 0.025, 12.61], [7.476, 13.055, 0.683], [5.893, 0.723, 9.499], [2.744, 6.57, 5.999], [8.957, 2.149, 7.261], [6.81, 2.92, 11.736], [2.176, 7.857, 9.773], [11.169, 1.132, 11.356], [1.316, 9.915, 3.404], [7.347, 8.474, 13.804], [2.563, 1.325, 2.497], [6.726, 10.403, 12.595], [13.229, 8.439, 11.517], [11.344, 0.278, 0.274], [2.638, 4.337, 0.2], [8.77, 13.078, 11.975], [5.698, 14.412, 3.396], [4.968, 1.591, 14.438], [10.039, 3.741, 13.73]]}}, "structure_relaxed_by_dft": {"cubic_cell_side_angstrom": 14.693, "positions_angstrom": {"As": [[9.971, 3.414, 5.826], [9.706, 9.156, 14.39], [0.768, 1.057, 13.574], [4.944, 9.635, 11.3], [13.601, 11.48, 8.177], [0.528, 10.526, 5.639], [8.127, 13.162, 3.051], [4.18, 6.566, 9.75], [11.194, 8.621, 8.445], [0.507, 0.128, 7.224], [1.976, 3.91, 2.335], [7.577, 1.311, 5.774], [8.216, 4.176, 10.37], [14.36, 3.651, 6.497], [8.873, 13.77, 11.479], [5.539, 6.638, 3.234], [5.606, 13.857, 7.835], [9.462, 1.613, 13.591], [3.222, 9.034, 4.077], [12.218, 3.873, 12.858]], "Ge": [[6.798, 0.815, 1.434], [14.36, 6.582, 12.903], [2.01, 1.372, 10.104], [13.404, 3.464, 3.208], [0.272, 12.608, 13.575], [5.026, 3.981, 0.953], [9.706, 8.805, 3.025], [6.277, 5.384, 12.577], [10.848, 11.375, 10.741], [0.212, 9.561, 13.099], [14.239, 4.299, 10.062], [10.295, 1.593, 2.191], [10.023, 6.62, 5.833], [1.318, 1.238, 4.371], [5.386, 2.599, 8.576], [2.139, 8.317, 7.491]], "Se": [[4.179, 6.369, 12.217], [2.818, 0.82, 12.248], [9.088, 8.172, 7.366], [1.64, 13.786, 5.327], [8.128, 6.348, 11.49], [0.311, 5.385, 8.07], [6.49, 9.887, 2.523], [13.626, 1.28, 4.108], [1.145, 7.764, 14.33], [14.148, 5.193, 4.648], [1.994, 13.988, 8.928], [14.368, 1.936, 9.911], [5.38, 7.177, 5.64], [1.786, 11.171, 12.391], [5.047, 4.204, 3.325], [11.474, 10.753, 7.305], [4.634, 10.94, 3.369], [8.21, 2.658, 1.855], [14.621, 8.352, 6.605], [13.195, 11.521, 10.568], [3.222, 3.278, 9.314], [6.602, 5.566, 0.235], [13.489, 10.951, 14.406], [1.934, 2.914, 5.95], [10.208, 10.655, 1.617], [4.226, 11.552, 10.063], [14.556, 3.683, 1.19], [2.642, 10.567, 6.86], [11.448, 7.785, 4.29], [5.265, 1.98, 6.279], [11.245, 5.03, 7.119], [1.28, 13.997, 0.49], [12.426, 5.906, 14.088], [11.121, 3.763, 2.794], [3.474, 7.443, 2.301], [10.058, 14.553, 3.819], [5.805, 8.332, 9.454], [11.973, 4.734, 10.551], [8.39, 5.165, 4.984], [9.958, 9.212, 10.438], [13.081, 13.711, 7.493], [7.882, 9.326, 4.465], [7.613, 13.697, 6.518], [9.262, 7.316, 1.227], [6.341, 11.898, 9.01], [0.897, 4.784, 11.941], [9.699, 12.916, 9.366], [6.548, 4.691, 8.652], [13.955, 14.309, 12.304], [7.953, 13.588, 0.663], [6.2, 0.668, 9.686], [3.325, 6.404, 6.499], [8.914, 2.181, 7.614], [6.695, 3.113, 11.944], [2.133, 7.952, 9.834], [10.29, 1.008, 11.421], [1.19, 10.078, 3.35], [7.324, 9.195, 13.943], [2.669, 1.53, 2.475], [6.98, 10.702, 12.121], [13.681, 8.34, 11.466], [11.358, 0.819, 0.22], [2.847, 4.439, 0.156], [10.229, 12.203, 12.861], [6.088, 14.48, 3.445], [5.117, 1.743, 0.074], [9.914, 3.958, 13.439]]}}, "run_times": ["melt and quench on a learned NEP in LAMMPS, and an anneal on PET-MAD-S 1.6, 6 runs (97 to 103 atoms): 1,016 to 1,145 s each on 4 vCPUs (AMD EPYC).", "r²SCAN+rVV10 relaxation in VASP, 6 runs (97 to 103 atoms): 493 to 1,612 s each on 16 vCPUs (AMD EPYC).", "r²SCAN response to a field in VASP, 3 runs (97 to 103 atoms): 1,230 to 2,595 s each on 16 vCPUs (AMD EPYC, Intel Xeon).", "r²SCAN+rVV10 force constants in VASP, 3 runs (97 to 103 atoms): 451 to 666 s each on 16 vCPUs (AMD EPYC, Intel Xeon).", "r²SCAN+rVV10 elastic constants in VASP, 6 runs (97 to 103 atoms): 1,075 to 2,074 s each on 16 vCPUs (AMD EPYC).", "HSE06 levels in VASP, 4 runs (97 to 103 atoms): 178 to 325 s each on 16 vCPUs (AMD EPYC).", "r²SCAN optical spectrum in VASP, 4 runs (97 to 103 atoms): 445 to 934 s each on 16 vCPUs (AMD EPYC, Intel Xeon).", "r²SCAN response to a field in VASP, with no result: 194 s on 16 vCPUs (AMD EPYC)."]}